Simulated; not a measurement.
{"formula": "SeO2", "space_group": "P4_2/mbc", "property": "relaxed structure and ground state", "method": {"name": "vdW-DF-cx", "program": "VASP 6.6.1", "in_general": "The crystal is relaxed with density functional theory in VASP, a plane-wave PAW code, using vdW-DF-cx, a nonlocal van der Waals functional, with spin. DFT starts from a learned potential's guess (PET-MAD or PET-OMat) where that lies near the starting structure, and from the starting structure too where the guess goes far. A few collinear magnetic orders are tried wherever a moment survives, and the relaxation keeps the starting symmetry unless such an order lowers it. All this is at 0 K, for perfectly ordered crystals, without zero-point energy, spin–orbit coupling or a Hubbard U. VASP gives the energies, forces and stresses, and our own optimiser moves the atoms and the cell, with the stress corrected for the finite cutoff."}, "values": {"volume_Å3_per_atom": 14.6, "density_g_per_cm3": 4.21, "formation_energy_eV_per_atom": -0.728, "band_gap_eV": 3.38, "least_direct_gap_eV": 3.67, "magnetic_order": "none"}, "structure": {"cell": {"a": 8.289, "c": 5.098}, "sites": [["Se", "8h", 0.1334, 0.2078, 0], ["O", "8g", 0.366, 0.866, 0.25], ["O", "8h", 0.0633, 0.828, 0]], "relaxed_in": "vdW-DF-cx", "starting_structure": "a measured one from the Crystallography Open Database", "before_relaxation": {"space_group": "P4_2/mbc", "cell": {"a": 8.362, "c": 5.061}, "sites": [["Se", "8h", 0.1337, 0.2102, 0], ["O", "8g", 0.362, 0.862, 0.25], ["O", "8h", 0.0571, 0.8249, 0]]}}, "measured": ["Measured at 286 K: a = 8.362 Å and c = 5.061 Å (Ståhl et al., Zeitschrift für Kristallographie 202, 99, 1992; COD 9008418). The relaxed volume is 1.0% smaller. In the measured cell, the relaxed fractional coordinates put every atom within 0.06 Å of its measured place."], "notes_on_the_results": {"notes": ["Relaxed SeO₂: space group P4_2/mbc, 24 atoms in the primitive cell, 14.60 Å³ per atom, 4.21 g/cm³", "Neighbours: Se has 3 O (1 at 1.66 and 2 at 1.83 Å) [SeO₃ trigonal pyramid]. O1 has 2 Se at 1.83 Å (119° apart). O2 has 1 Se at 1.66 Å.", "The strongest bonds, judged by their lengths, form chains, and the shortest contact between those is Se–O at 2.70 Å.", "Formation energy: −0.728 eV per atom, from trigonal Se (space group P3_121) and O₂ molecules.", "Magnetism: no moments survive from a start with parallel spins.", "Band gap (vdW-DF-cx): 3.38 eV, indirect, from Z to M. The least direct gap is 3.67 eV, at Z."]}, "run_times": {"this_calculation": ["VASP, vdW-DF-cx single point (24 atoms, 16 k-points, spin-polarised, light settings): 82 s on 32 vCPUs (AMD EPYC).", "The learned potential PET-OMat, finite-difference Hessian to precondition DFT's relaxation, 2 runs (24 atoms): 10 to 11 s each on 4 vCPUs (AMD EPYC).", "VASP, vdW-DF-cx relaxation, 2 runs (24 atoms): 2.4 min (54 k-points, 3 steps) and 4.1 min (16 k-points, 6 steps) on 32 vCPUs.", "VASP, vdW-DF-cx single point with band energies (24 atoms, 24 k-points, bands at 50 k-points): 2.2 min on 32 vCPUs (AMD EPYC).", "Together these used 5.4 vCPU-hours."]}}